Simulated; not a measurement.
{"formula": "CaLa5Mg6", "space_group": "Cmmm", "property": "plasma frequency and Fermi velocity", "method": {"name": "r²SCAN", "program": "The DFT code and BoltzTraP2 26.3.1", "known_error": "In our tests on 28 metals, its plasma frequencies missed the measured ones by 13% in the median and were mostly too high, most of all in the magnets Fe and FeSn, at 1.7 and 2.6 times the measured."}, "notes": ["BoltzTraP2 interpolated the bands from 672 irreducible k-points. The sums over the Fermi surface are at 300 K, without spin–orbit coupling. The plasma frequency is Drude's, unscreened. All electrons are taken to have one mean free path λ, which isn't calculated. Correlations that make electrons heavier are left out.", "These are the figures of the magnetic order that is given, and can change much with that order."], "caution": "The crystal's structure or ground state is in some doubt; see the notes after the results.", "values": {"plasma_frequency_eV": 2.24, "rms_fermi_velocity_1e5_m_per_s": 2.47, "resistivity_times_mean_free_path_1e-16_ohm_m2": 26.5, "lowest_plasma_frequency_eV": 2.09, "highest_plasma_frequency_eV": 2.31, "resistivity_times_mean_free_path_along_best_axis_1e-16_ohm_m2": 23.3, "resistivity_times_mean_free_path_along_worst_axis_1e-16_ohm_m2": 30.9, "spin_polarisation_of_current_percent": 5}, "structure": {"cell": {"a": 5.621, "b": 16.846, "c": 8.006}, "sites": [["Ca", "2a", 0, 0, 0], ["La", "2d", 0, 0, 0.5], ["La", "4i", 0, 0.3341, 0], ["La", "4j", 0, 0.3297, 0.5], ["Mg", "4l", 0, 0.5, 0.2513], ["Mg", "8n", 0, 0.1654, 0.2473]], "relaxed_in": "r²SCAN", "starting_structure": "a calculated one from the Alexandria database"}, "ground_state": {"method": "r²SCAN", "program": "dft", "energy_above_hull_meV_per_atom": 10, "magnetic_order": "ferrimagnetic", "kind_of_order_is_decided_in_this_method": false}, "notes_on_the_results": {"notes": ["The plasma frequency is 2.31 eV along a, 2.30 along b and 2.09 along c, with a root mean square of 2.24.", "The resistivity times λ is 23.3 × 10⁻¹⁶ Ω m² along a, 26.2 along b and 30.9 along c, with a harmonic mean of 26.5.", "The mean plasma frequency is 1.63 eV for the majority spin and 1.54 eV for the minority spin, which add in squares. In these sums the two spins have 0.47 and 0.52 states per eV and atom, with root-mean-square velocities of 2.60 and 2.35 × 10⁵ m/s. With one relaxation time, the current's spin polarisation is 5%, in favour of the majority spin.", "The remaining notes are on the crystal's structure and ground state.", "The magnetic order is undecided, since a rougher run with opposed spins, which are slight within the atomic spheres, ended near or below parallel spins and wasn't followed up. DFT often gives a metal weak moments that the real one lacks, so this one's may not be real."]}, "run_times": {"this_property": ["r²SCAN single point with band energies, 7 runs (12 atoms, 216 k-points, spin-polarised): from 29 s (bands at 45 k-points) to 90 s (bands at 672 k-points) on 16 vCPUs (AMD EPYC), summing to 8.1 min.", "BoltzTraP2, band interpolation and Boltzmann transport, 4 runs (12 atoms, 20 bands): from 3 s (45 irreducible k-points) to 6 s (672 irreducible k-points) on 4 vCPUs (AMD EPYC), summing to 16 s.", "Together these used 2.2 vCPU-hours."]}}